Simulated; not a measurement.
{"formula": "Ba4SrSn5O15", "space_group": "R-3m", "property": "orbital make-up of the electronic states", "method": {"name": "r²SCAN, with Löwdin's projections of the states", "program": "our DFT code", "known_error": "In our tests on 61 crystals, our DFT code and VASP agreed within 0.05 eV on a centre and 1 point on a share nine times in ten, but another choice of orbitals often changes a share by 10 to 60% of itself, and typically moves a centre by 0.1 eV, or by 0.3 for an early metal's d and 0.7 for a metal's p."}, "notes": ["Our DFT code projects the states on free atoms' orbitals, made orthogonal by Löwdin's method, and our own script averages over energy, so counts and shares are approximate.", "A shell's centre is the mean energy of the middle 80% of its filled states, over all its element's atoms, and its marks are the means around their 10% and 90% points. Its count includes its share of the bonds, so a formally empty shell has one too.", "What a shell has below the lowest energy that is counted, as in the 2s bands of N, O and F, is left out, so its count can be short.", "Energies are from the valence-band top, and states are counted down to −12 eV, or −17 for Ba 5p and Sn 5s. A shell may have gaps between its marks, so its centre is a mean and needn't be a level. Weight in a distant band can pull a mark far out, and the centre too.", "The shares of the highest filled and the lowest empty state are means over any states that are degenerate with them. Those within 0.3 eV can differ, since a flatter band nearby can outweigh that state.", "The rest of the states lies in shells that aren't named, such as most elements' outer s, or in no orbital, as between the atoms. Most metals' empty p shells aren't projected on, so their neighbours' counts and shares take in part of that weight.", "The empty d shells of Ba and Sr are projected on for the shares, and not for the counts.", "The d shells of Ba and Sr are wide enough to take in part of the neighbours' states, so their weight in the filled states can be too high.", "These states are calculated without spin–orbit coupling, which would split Ba 5p and Sn 5p.", "The remaining notes are on the crystal's structure and ground state.", "The gap of an oxide of Zn, Cd, In or tetravalent Sn in r²SCAN is often half the real one."], "values": {"filled_shells": {"Ba 5p": {"electrons_per_atom": 5.9, "centre_eV": -10.28, "lower_mark_eV": -10.5, "upper_mark_eV": -9.1}, "Sn 5s": {"electrons_per_atom": 0.6, "centre_eV": -6.73, "lower_mark_eV": -9.2, "upper_mark_eV": -4.5}, "Sn 5p": {"electrons_per_atom": 0.9, "centre_eV": -3.91, "lower_mark_eV": -6.8, "upper_mark_eV": -1.8}, "O 2p": {"electrons_per_atom": 5.2, "centre_eV": -1.74, "lower_mark_eV": -5.0, "upper_mark_eV": -0.5}}, "shares_within_0.3_eV_of_the_valence_band_top_percent": {"O 2p": 97, "Ba 5d": 1, "the rest": 1}, "shares_within_0.3_eV_of_the_conduction_band_bottom_percent": {"Sn 5s": 64, "O 2p": 5, "Sn 5p": 1, "the rest": 31}, "shares_of_the_highest_filled_state_percent": {"O 2p": 99, "the rest": 1}, "shares_of_the_lowest_empty_state_percent": {"Sn 5s": 66, "the rest": 34}}, "structure": {"cell": {"a": 5.824, "c": 35.637}, "sites": [["Ba", "6c", 0, 0, 0.2], ["Ba", "6c", 0, 0, 0.3994], ["Sr", "3a", 0, 0, 0], ["Sn", "3b", 0, 0, 0.5], ["Sn", "6c", 0, 0, 0.0995], ["Sn", "6c", 0, 0, 0.3003], ["O", "9e", 0.5, 0, 0], ["O", "18h", 0.1648, 0.8352, 0.9344], ["O", "18h", 0.1665, 0.8335, 0.1332]], "relaxed_in": "r²SCAN", "starting_structure": "a calculated one from the Materials Project"}, "ground_state": {"method": "r²SCAN", "program": "our DFT code", "energy_above_hull_meV_per_atom": 8, "magnetic_order": "none"}, "notes_on_the_results": {"notes": ["The highest energy at which Ba 5p holds most of the states is −9.99 eV, and the next band begins 1.20 eV above that."]}, "run_times": {"this_property": ["Our DFT code, r²SCAN single point with density of states, 2 runs (25 atoms, 5×5×5 k-mesh, 11×11×11 k-mesh for the density of states): 54 to 56 s each on 16 vCPUs (AMD EPYC).", "Of these, the runs added for the analysis of the shells (methods run: r²SCAN) used 14 vCPU-minutes.", "Of these, the runs added for the analysis of the band edges (methods run: r²SCAN) used 15 vCPU-minutes.", "A calculation may also rest on runs that weren't added for it."]}}